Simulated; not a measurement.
{"formula": "TiBr2", "space_group": "P6_3mc", "property": "relaxed structure and formation energy", "method": {"name": "r²SCAN+U+rVV10 (U = 1.4 eV on Ti)", "program": "dft", "known_error": "On oxides and halides with a U in our tests, it missed measured formation enthalpies by 0.03 eV per atom and volumes by 2% on average. Its competing phases and elements may have used any of our builds. Put on one zero, their energies agreed within 0.13 meV per atom in nine of ten, but about one magnetic run in fifty ended in another state."}, "notes": ["A learned potential took the relaxation's first steps, and DFT finished it. No distortion of lower symmetry was looked for, except any that an order of spins or orbitals brings, so the crystal may be unstable against one.", "The hull is built from a list of measured and predicted phases of these elements, in the same method. Most of those were relaxed by a learned potential and then loosely by DFT, which in a few left the potential's cell as it was.", "The energies of the metals with a U, and of O₂, F₂ and Cl₂, each have a shift that is fitted to measured formation enthalpies.", "A label such as Br1 counts that element's sites, in the structure's order.", "The formation energy is relative to Ti's fitted energy and solid Br₂.", "Its gap is called direct or indirect in the zone of the magnetic cell, which is twice as large as the crystal's primitive cell and folds its bands.", "In our tests on five chlorides and bromides, the gap in r²SCAN with a U was up to 1.5 eV too narrow.", "r²SCAN+U+rVV10 can choose the wrong magnetic order, or give one to a crystal that really has none."], "caution": "Some of these results are doubtful; see the notes after them.", "structure": {"cell": {"a": 3.893, "c": 12.475}, "sites": [["Ti", "2b", "1/3", "2/3", 0], ["Br", "2a", 0, 0, 0.1218], ["Br", "2b", "1/3", "2/3", 0.3783]], "relaxed_in": "r²SCAN+U+rVV10 (U = 1.4 eV on Ti)", "before_relaxation": {"source": "a calculated one from the Open Quantum Materials Database", "space_group": "Pmn2_1", "cell": {"a": 3.412, "b": 6.183, "c": 14.069}, "sites": [["Ti", "2a", 0, 0.0069, 0], ["Ti", "2a", 0, 0.6135, 0.4962], ["Br", "2a", 0, 0.2187, 0.3961], ["Br", "2a", 0, 0.2835, 0.8636], ["Br", "2a", 0, 0.6118, 0.1002], ["Br", "2a", 0, 0.8898, 0.6325]]}}, "values": {"formation_energy_eV_per_atom": -1.465, "energy_above_hull_meV_per_atom": 0, "band_gap_eV": 2.1, "gap_is_direct": false, "least_direct_gap_eV": 2.26, "density_g_per_cm3": 4.21, "volume_Å3_per_atom": 27.29, "magnetic_order": "antiferromagnetic", "kind_of_order_is_decided_in_this_method": true, "net_moment_μB_per_formula_unit": 0.0, "dimensions_of_bonding": 2, "is_polar": true, "nearest_neighbours_Å": {"Ti–Br": 2.71}, "neighbours": {"Ti": "6 Br at 2.71 Å [TiBr₆ octahedron]", "Br1": "3 Ti at 2.71 Å", "Br2": "3 Ti at 2.71 Å"}, "shortest_distances_of_other_pairs_Å": {"Ti–Ti": 3.89}, "lowest_mixture_of_other_formulas": [{"formula": "Ti7Br16", "space_group": "Pnnm", "share_of_atoms": 0.958, "formation_energy_eV_per_atom": -1.438, "structure_is_from": "the Materials Project"}, {"formula": "Ti", "share_of_atoms": 0.042}], "energy_above_that_mixture_meV_per_atom": -87}, "measured": ["Measured on TiBr2 (CdI2 type, P-3m1): density 4.66 g/cm³ (X-ray diffraction).", "Measured on TiBr2 (P-3m1): formation enthalpy -402 kJ/mol (298 K).", "Measured on TiBr2 (P-3m1): formation enthalpy -402 kJ/mol, or -1.39 eV/atom (298 K).", "Measured on TiBr2 (P-3m1): formation enthalpy -402 kJ/mol (298.15 K)."], "notes_on_the_results": {"notes": ["The crystal's relaxation moved far from the starting structure.", "The crystal's relaxation began in space group Pmn2_1 with 12 atoms in the primitive cell, and ended within 0.03 Å of the higher symmetry of space group P6_3mc.", "Through its 6 Br, Ti shares edges with 6 Ti.", "The strongest bonds, judged by their lengths, form layers, and the shortest contact between those is Br–Br at 3.91 Å.", "Another structure of this formula, a measured one (COD 1535971) in space group P-3m1, is level with the crystal, and has nearly the same volume.", "The lowest calculated mixture of competing phases rests on the fitted energy of Ti, with which that metal's compounds are usually off by 0.1 eV for each of its atoms, and seldom by over 0.3. Alloys and other metal-rich compounds of Ti are left out in r²SCAN+U+rVV10, and one of them might lower the mixture.", "Occupations of the d shells' natural orbitals, out of 1 for each spin, with U = 1.4 eV on Ti: Ti, majority 0.98 × 2, 0.15, 0.14, 0.05 and minority 0.13 × 2, 0.04 × 2, 0.03.", "The electrons with a U may settle in several states, and this is the lowest that a search found in this cell."]}, "run_times": {"relaxation_and_ground_state": ["The learned potential PET-MAD, first guess at the structure, which DFT may not use (12 atoms): 17 s on 4 vCPUs (AMD EPYC).", "r²SCAN+U+rVV10 single point, 4 runs (12 atoms): from 12 s (16 k-points, spin-polarised, light settings) to 2.3 min (30 k-points, spin-polarised) on 4 vCPUs (Intel Xeon), summing to 3.9 min.", "r²SCAN+U+rVV10 single point, 6 runs (spin-polarised, light settings): from 10 s (12 atoms, 100 k-points) to 33 s (24 atoms, 48 k-points) on 16 vCPUs (Intel Xeon), summing to 95 s.", "r²SCAN+U+rVV10 search for the lowest filling of the orbitals, 2 runs (12 atoms, 8 k-points, spin-polarised, light settings): 41 s to 6.8 min each on 4 vCPUs (Intel Xeon).", "r²SCAN+U+rVV10 relaxation, with its SCF unconverged (12 atoms, 30 k-points, spin-polarised, 1 step): 1.8 min on 16 vCPUs (Intel Xeon).", "r²SCAN+U+rVV10 relaxation, 5 runs (12 atoms, spin-polarised): from 2.1 min (112 k-points, 2 steps) to 13 min (30 k-points, 13 steps) on 16 vCPUs (Intel Xeon), summing to 25 min.", "r²SCAN+U+rVV10 single point, 11 runs (12 atoms, spin-polarised, light settings): from 81 s (16 k-points) to 2.4 min (30 k-points) on 4 vCPUs (Intel Xeon), summing to 22 min.", "r²SCAN+U+rVV10 single point, 9 runs (24 atoms, spin-polarised, light settings): from 29 s to 92 s (both of those: 18 k-points) on 16 vCPUs, summing to 7.2 min.", "r²SCAN+U+rVV10 relaxation (24 atoms, 15 k-points, spin-polarised, 7 steps): 51 s on 16 vCPUs (Intel Xeon).", "r²SCAN+U+rVV10 single point with band energies, 2 runs (12 atoms, 112 k-points, spin-polarised): 18 s (bands at 35 k-points) and 31 s (bands at 71 k-points) on 16 vCPUs (Intel Xeon).", "Together these used 12 vCPU-hours."]}}